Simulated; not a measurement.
{"material": "amorphous Sb₃₅As₂₉S₃₆", "nominal_atomic_percent": {"As": 29.0, "S": 36.0, "Sb": 35.0}, "how_its_cells_were_made": "A learned potential (a NEP) cooled 6 melts of about 100 atoms (starting temperature 1200 K) at 0.7 K/ps, under 0.3 GPa, and another, PET-MAD, annealed them. VASP, in r²SCAN+rVV10 without spin, then relaxed each glass's atoms and volume at 0 K. The melts were cooled under a load, which was chosen to bring six trial glasses near their measured densities. So fast a quench leaves more disorder than a real glass has, and the composition may really crystallise or unmix.", "cell": "Number 5 of 6. One cell's values scatter about the glass's.", "atoms_in_the_cell": {"As": 29, "S": 36, "Sb": 35}, "structure": {"method": "A learned potential's quench, last relaxed in r²SCAN+rVV10 by our DFT code.", "cubic_cell_side_angstrom": 13.881, "positions_angstrom": {"As": [[6.69, 1.48, 13.39], [3.69, 6.74, 5.82], [2.23, 8.43, 12.94], [2.56, 3.79, 7.75], [5.83, 3.82, 13.63], [8.94, 5.58, 13.63], [10.07, 8.83, 11.89], [5.5, 12.25, 1.89], [8.58, 2.36, 12.09], [3.9, 4.25, 5.74], [0.63, 0.9, 6.13], [4.31, 10.18, 7.39], [7.43, 4.61, 11.87], [3.25, 8.7, 9.02], [5.39, 2.01, 2.55], [4.36, 9.79, 13.04], [2.4, 3.66, 3.86], [4.5, 10.0, 1.61], [10.07, 3.32, 13.85], [12.86, 10.94, 12.42], [8.85, 3.08, 2.08], [2.0, 7.12, 7.58], [4.21, 11.92, 9.08], [7.54, 1.04, 1.73], [11.11, 10.7, 10.69], [10.43, 11.03, 0.68], [9.81, 9.32, 4.41], [4.69, 13.78, 7.56], [7.25, 4.87, 1.5]], "S": [[6.56, 7.34, 4.65], [9.58, 3.55, 8.82], [2.69, 2.82, 13.59], [0.28, 11.65, 8.88], [8.11, 10.97, 8.73], [7.01, 11.56, 5.22], [13.86, 0.04, 1.11], [4.03, 6.57, 2.1], [7.46, 11.38, 12.34], [1.48, 5.34, 11.16], [1.65, 13.76, 4.36], [7.12, 7.24, 8.61], [5.5, 1.05, 4.6], [10.75, 7.0, 8.09], [0.68, 8.64, 6.54], [2.22, 10.08, 3.99], [0.41, 5.43, 1.28], [12.47, 2.93, 3.45], [8.81, 4.79, 5.61], [4.37, 1.44, 11.06], [13.3, 3.09, 9.03], [11.27, 1.37, 6.08], [1.13, 8.82, 0.98], [7.64, 8.5, 1.51], [6.29, 3.29, 8.71], [8.27, 0.32, 7.24], [13.8, 8.35, 10.17], [11.47, 0.16, 9.58], [9.77, 13.0, 3.95], [11.31, 7.95, 1.26], [12.21, 11.28, 2.04], [12.83, 11.44, 5.48], [12.23, 6.38, 4.39], [1.85, 13.1, 12.01], [11.84, 5.47, 11.31], [13.18, 2.83, 12.98]], "Sb": [[10.79, 4.69, 7.02], [12.82, 13.76, 12.81], [10.57, 13.28, 7.45], [2.37, 1.16, 8.22], [1.33, 2.83, 11.51], [1.42, 11.62, 5.72], [0.17, 3.45, 5.31], [5.94, 7.58, 12.71], [12.21, 13.19, 3.75], [9.27, 12.72, 11.19], [6.25, 0.93, 9.49], [7.01, 9.7, 6.83], [6.55, 5.72, 6.5], [2.05, 11.02, 1.74], [12.03, 5.19, 2.3], [1.33, 10.84, 10.99], [3.51, 6.08, 13.64], [10.12, 13.59, 13.81], [6.32, 10.54, 10.33], [5.1, 6.97, 9.91], [4.28, 13.26, 12.46], [12.88, 9.61, 8.29], [12.27, 8.84, 3.37], [9.82, 6.58, 10.34], [4.26, 4.16, 9.79], [8.44, 10.68, 2.52], [4.86, 12.48, 4.5], [8.67, 7.13, 3.29], [0.7, 2.53, 1.21], [11.29, 2.61, 10.3], [8.99, 1.28, 5.09], [13.56, 5.73, 9.48], [12.52, 8.23, 12.88], [3.63, 0.27, 1.33], [1.9, 6.27, 3.34]]}}, "density": {"method": "The volume that VASP's r²SCAN+rVV10 gave after the learned potential's quench.", "known_error": "It was about 4% under the measured density in 32 chalcogenide glasses and films.", "g_per_cm3": 4.71}, "thermal_conductivity": {"method": "Calculated by the harmonic theory of Allen and Feldman, in r²SCAN+rVV10 without spin, by our plane-wave PAW DFT code. That relaxed the cell's atoms again at its volume, to 0.003 eV/Å, and found its force constants by perturbation theory, at 300 eV and Γ. They were interpolated to 4×4×4 wavevectors, with the long-ranged forces of the Born charges. A mode's diffusivity sums its couplings to the others by the heat flux, and we gave that sum's delta function a Gaussian's standard deviation of 0.45 meV, which is four spacings of the lower half of the modes. The modes have Bose–Einstein statistics, and the structure is frozen at every temperature. Anharmonicity, the long free paths of sound waves, any electrons' heat and a film's interfaces are left out.", "known_error": "It usually reads low, and it failed its check on changes. For about 35 chalcogenide glasses and films at room temperature, it gave a median of about 0.75 of the measured value, and 0.6 to 1.15 for eight in ten. Most bulk selenides read about 0.7, as did Ge₂Sb₂Te₅, the best-measured film, while one laboratory's films and two Te-rich glasses mostly read high. It followed the changes among bulk Ge–Ga–Se glasses, but among like tellurides it did worse than assuming none. Other temperatures are unchecked, and many such glasses soften or crystallise below 600 K.", "at_300_k_w_per_m_k": 0.185, "along_x_y_and_z_at_300_k_w_per_m_k": [0.17, 0.208, 0.176], "by_temperature_w_per_m_k": {"100 K": 0.158, "150 K": 0.172, "200 K": 0.179, "250 K": 0.183, "300 K": 0.185, "400 K": 0.187, "500 K": 0.188, "600 K": 0.188}}, "dielectric_response": {"method": "Perturbation theory in r²SCAN+rVV10 by our DFT code, on one shifted k-point, with the ions' part from the harmonic modes at Γ. One soft mode can dominate that part in a cell.", "known_error": "These weren't checked against measurements, and defect levels in a quenched cell's gap can inflate them. In 99 chalcogenide cells the electronic constant was a median 6% above that of a method in VASP, and the static one 9%. In this cell, the program warned that the k-points may be too few for this response.", "electronic_dielectric_constant": 13.3, "static_dielectric_constant": 30.0, "mean_born_charges_e": {"As": -0.26, "S": -2.53, "Sb": 2.82}}, "run_times": ["r²SCAN+rVV10 relaxation, perturbation theory with a field and Allen–Feldman sums in our DFT code (100 atoms): 678 s on 16 vCPUs (AMD EPYC)."]}